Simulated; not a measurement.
{"formula": "K3Pu2SbTe6", "space_group": "C2/m", "property": "refractive index and optical absorption", "method": {"name": "r²SCAN+rVV10 by independent particles, moved to HSE06's gap, without excitons, local fields, phonons or spin–orbit coupling", "program": "dft", "known_error": "We have no test on magnets, and in our tests on 54 other crystals with direct gaps over 1.2 eV, it missed the refractive index measured below the gap by 3% on average."}, "notes": ["Spin–orbit coupling, which is left out, splits a partly filled f shell, and may change the gap and this spectrum markedly.", "The onsets share the error of HSE06's gap. We have no test on such magnets, and in our tests on four magnetic dioxides of actinides HSE06 missed the measured gap by 0.3 eV on average.", "The remaining notes are on the crystal's structure and ground state.", "A partly filled 5f shell has several states in r²SCAN, and a calculation can end in one that is up to 0.1 eV per atom above the lowest, with another gap and another ranking of the magnetic orders.", "With moments on an open 5f shell, the gap in r²SCAN+rVV10 was typically one to two thirds of HSE06's in our tests, both without spin–orbit coupling, which may narrow them.", "r²SCAN+rVV10 can choose the wrong magnetic order, or give one to a crystal that really has none."], "caution": "Some of these results are doubtful; see the notes after them.", "values": {"refractive_index_at_long_wavelengths": 2.61, "electronic_permittivity": 6.81, "refractive_index_at_589_nm": 2.93, "refractive_index_at_589_nm_by_polarisation": {"perpendicular to the ab plane": 2.61, "along a": 3.02, "along b": 3.15}, "birefringence_at_long_wavelengths": 0.283, "birefringence_at_589_nm": 0.541, "abbe_number": null, "onset_of_direct_absorption_at_1_per_μm_eV": 2.15, "onset_above_band_gap_eV": 0.19, "onset_of_direct_absorption_at_10_per_μm_eV": 3.23, "direct_absorption_at_589_nm_per_μm": 0.83, "efficiency_of_an_ideal_solar_cell_0.5_μm_thick_by_direct_absorption_percent": 18.1}, "structure": {"cell": {"a": 7.937, "b": 13.633, "c": 8.452, "beta": 108.15}, "sites": [["K", "2a", 0, 0, 0], ["K", "4g", 0, 0.3327, 0], ["Pu", "4h", 0, 0.1667, 0.5], ["Sb", "2d", 0, 0.5, 0.5], ["Te", "4i", 0.2438, 0, 0.7109], ["Te", "8j", 0.2338, 0.3361, 0.7122]], "relaxed_in": "r²SCAN+rVV10", "starting_structure": "a calculated one from the Alexandria database"}, "ground_state": {"method": "r²SCAN+rVV10", "program": "dft", "energy_above_hull_meV_per_atom": 4, "magnetic_order": "antiferromagnetic"}, "notes_on_the_results": {"notes": ["Every transition is moved up by 1.23 eV, which makes the least direct gap 1.97 eV, as in HSE06. That is also its band gap, to within 0.02 eV.", "The transition across r²SCAN+rVV10's least direct gap is forbidden or nearly so: its Kane energy 2|p|²/m is under 0.01 eV. The first transition at that point whose mean Kane energy is 1 eV or more lies 1.39 eV higher.", "Some polarisation reaches 1 per μm at 2.05 eV, and at 2.64 eV all of them do, a spread of 0.59 eV. The first polarisation lies at 38° from b and the last nearly perpendicular to the ab plane, 87° apart.", "Up to 9 eV, the mean ε₂, smoothed by 0.1 eV, has peaks of 0.83 at 2.7 eV, 15 at 4.6 eV and 6.5 at 7.7 eV.", "Light of 589 nm lies above the direct gap, so the index there is the real part of a complex one, which we haven't tested and which can change fast with the wavelength. The mean index rises by 0.2305 from 656 to 486 nm, for an Abbe number of 8.4, which doesn't count, since the crystal absorbs at or near those wavelengths.", "Sunlight (AM1.5G) offers 15.6 mA/cm² above the band gap of 1.96 eV, of which a film 500 nm thick on a mirror, with no reflection at its front, absorbs 11.9. With only the radiative loss of a perfect absorber with that gap, a film's efficiency would be 18.1%. That is as uncertain as the absorption near the edge.", "The shift exceeds the gap that it corrects, so the strength of the absorption near the edge is uncertain. Where that absorption is strong, the index is uncertain too, even at long wavelengths. In a magnet one shift for all transitions is crude, and those within an ion's own shell, which colour many such crystals, are missing. Its magnetic order, with its orbitals, has less symmetry than the given structure, and so adds to any difference between polarisations. Domains, or warmth, would average that part out. With Pu, spin–orbit coupling could lower the edge by anything from almost nothing to about 1.2 eV, and no value from this spectrum is corrected for that. If p, d or f levels of Pu, Sb and Te form a band edge, spin–orbit coupling mixes them, which can brighten a weak or forbidden transition, though not one that parity forbids, and can shrink the spread between polarisations. r²SCAN+rVV10 misplaces the f levels of Pu, so the transitions from or to them are unreliable.", "The remaining notes are on the crystal's structure and ground state.", "The ground state's moments on plutonium are the spins alone, without the orbital moments that spin–orbit coupling brings. The real moments on plutonium, and their order, may be quite different, or they may vanish.", "The ground state's band edges weren't searched for again with spin–orbit coupling, so its gap with that may be too wide."]}, "run_times": {"this_property": ["HSE06 single point with band energies, 2 runs (24 atoms, 8 k-points, bands at 4 k-points, spin-polarised): 89 min to 1.8 h each on 32 vCPUs (Intel Xeon).", "PBEsol+U single point, 2 runs (24 atoms, 4 k-points, spin-polarised): 37 s to 14 min each on 4 vCPUs (Intel Xeon).", "PBEsol+U search for the lowest filling of the orbitals (24 atoms, 4 k-points, spin-polarised, light settings): 13 min on 4 vCPUs (Intel Xeon).", "r²SCAN+rVV10 single point with independent-particle optics, with its SCF unconverged, 4 runs (24 atoms, 48 k-points, spin-polarised): from 12 min to 23 min (both of those: 1 k-point for the optics, 89 empty bands) on 16 vCPUs (Intel Xeon), summing to 66 min.", "r²SCAN+rVV10 single point with independent-particle optics, 2 runs (24 atoms, 48 k-points, spin-polarised): 35 min (1 k-point for the optics, 89 empty bands) and 1.8 h (195 empty bands, k·p interpolation between the k-points) on 32 vCPUs (Intel Xeon).", "Together these used 202 vCPU-hours."]}}